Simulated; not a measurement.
{"material": "P-6m2 MoP(10-10) on P6₃/mmc VP(10-10)", "family": "joints between two conductors", "design": {"substrate": "VP", "film": "MoP", "fit": 1}, "method": "One abrupt interface between two stoichiometric slabs in vacuum, at 0 K, with the film strained to the substrate. Indices are on the axes of each space group's standard setting. Each crystal was relaxed beforehand in r²SCAN+rVV10 in VASP. The learned potential PET-MAD ranked its faces and endings, and with D3 chose the arrangement, and but for magnetic metals and some other magnets set the film's thinning and inner displacements and each slab's far face, which DFT holds as they are. r²SCAN+rVV10 in our DFT code (PAW, 480 eV, dipole correction) relaxed up to 6 Å on each side of the interface, and the same atoms of each slab alone, for up to three pairs of endings. The values are those of the pair with the highest work of separation less the cost of its two cuts, which is the potential's less what the bare slabs gain in DFT.", "check_against_measurements": {"summary": "The works were compared with published values for 30 pairs. The 6 pairs of solid elements, whose values rest on estimated surface energies, were 0.27 J/m² off (root mean square), but the 24 of a metal on a carbide, nitride or boride, mostly measured as liquid drops and then raised by 28% (the median by which the solid metals' calculated surface energies exceed their liquids' measured surface tensions), were 1.3 J/m² too high on average, and their differences hardly beat predicting none (1.15 against 1.26 J/m²). The work functions of 41 faces, nearly all of elements, were 0.31 eV off, and 0.11 eV too low on average. Works between other compounds, and the distance, are unchecked. About a fifth of the library was added after this comparison: most of its magnets, ordered alloys and semimetals, every crystal of over 24 atoms, and those with Pr, Nd or a noble gas.", "properties": {"work of separation": {"bar": "missed, with an error in a change of 1.18 J/m², against a bar of 0.45 and 1.44 for predicting no change", "least_change_taken_as_resolved": "1.45 J/m²"}, "contact potential": {"bar": "missed, with an error in a change of 0.41 eV, against a bar of 0.30 and 0.82 for predicting no change", "least_change_taken_as_resolved": "0.45 eV"}}}, "warnings": ["Nothing tests how far the two crystals would react in time, or whether this interface could be grown. Other faces, endings or oxygen contents can give very different values."], "substrate": {"formula": "VP", "space_group": "P6_3/mmc", "lattice_lengths_A": [3.137, 3.137, 6.195], "face": "(10-10)", "cells_in_the_ending": 1, "outer_planes_before_relaxing": "P, V₂ at 0.9 Å, P at 1.8 Å, P at 2.7 Å", "on_the_relaxed_bare_face": "each element's outermost atom lies at a depth of 0.0 Å for P and 1.0 Å for V", "bare_work_function_eV": 4.91}, "film": {"formula": "MoP", "space_group": "P-6m2", "lattice_lengths_A": [3.229, 3.229, 3.18], "face": "(10-10)", "cells_in_the_ending": 1, "outer_planes_before_relaxing": "P, Mo at 0.9 Å, P at 2.8 Å", "on_the_relaxed_bare_face": "each element's outermost atom lies at a depth of 0.0 Å for P and 1.1 Å for Mo", "note": "The lattice lengths are the unstrained crystal's, and the bare levels the strained film's.", "bare_work_function_eV": 5.38}, "fit": "2 cells of MoP(10-10) on 1 of VP(10-10), with [1-210] along [1-210], in 19.4 Å² and 40 atoms; the film is strained by −2.6% and −2.9% in the plane and +1.9% along its normal", "values": {"work_of_separation_J_per_m2": 2.74, "shortest_distance_across_A": 2.45, "contact_potential_eV": 0.47}, "standard_errors": {}, "definitions": {"work_of_separation_J_per_m2": "The energy to part the interface into two relaxed slabs, with the film still strained.", "shortest_distance_across_A": "The shortest distance between an atom of the substrate and one of the film.", "contact_potential_eV": "The film's work function less the substrate's, on the bare faces that join."}, "search": ["the learned potential PET-MAD, with D3's dispersion, relaxed 32 placings, and has a work of separation of 3.23 J/m² for this one", "VP ends, before relaxing and in one cell of its face, in P, V₂ at 0.9 Å, P at 1.8 Å, P at 2.7 Å", "MoP ends, before relaxing and in one cell of its face, in P, Mo at 0.9 Å, P at 2.8 Å"], "other_endings": [], "bonding": "shortest distance across 2.45 Å (P–V, the film's atom first); contacts within 1.17 times their covalent radii and 0.7 Å of both atoms' shortest: P–V 10.3 per nm² at 2.45 Å, Mo–P 5.1 per nm² at 2.51 Å", "structure": {"cell_A": [[3.137, 0.0, 0.0], [0.0, 6.195, 0.0], [0.0, 0.0, 40.32]], "symbols": "P V V P P V V P P V V P P V V P P V V P Mo P Mo P Mo P Mo P Mo P Mo P Mo P Mo P Mo P Mo P", "substrate_atoms": 20, "positions_from_the_learned_potential_A": [[1.57, 1.55, 6.96], [3.13, 0.1, 8.03], [3.13, 2.99, 8.03], [1.57, 4.65, 8.71], [0.0, 1.55, 9.79], [1.57, 6.17, 10.62], [1.57, 3.12, 10.62], [3.14, 4.65, 11.53], [1.57, 1.55, 12.42], [0.0, 0.0, 13.32], [0.0, 3.1, 13.32], [1.57, 4.65, 14.23], [0.0, 1.55, 15.13], [1.57, 0.01, 16.01], [1.57, 3.08, 16.02], [0.0, 4.65, 16.86], [1.57, 1.55, 17.9], [0.0, 6.14, 18.6], [0.0, 3.15, 18.59], [1.57, 4.65, 19.63], [1.57, 4.65, 33.36], [0.01, 0.0, 32.58], [0.0, 4.65, 30.68], [1.57, 0.0, 29.7], [1.57, 4.65, 27.83], [0.0, 6.19, 26.86], [0.0, 4.65, 24.99], [1.57, 6.19, 24.03], [1.57, 4.65, 22.16], [3.14, 0.07, 21.05], [1.57, 1.55, 33.36], [0.01, 3.1, 32.58], [0.0, 1.55, 30.68], [1.57, 3.1, 29.7], [1.57, 1.55, 27.83], [0.0, 3.1, 26.86], [0.0, 1.55, 25.0], [1.57, 3.11, 24.03], [1.57, 1.55, 22.24], [3.14, 3.03, 21.05]], "relaxed_positions_A": [[1.57, 1.55, 6.96], [3.13, 0.1, 8.03], [3.13, 2.99, 8.03], [1.57, 4.65, 8.71], [0.0, 1.55, 9.79], [1.57, 6.17, 10.62], [1.57, 3.12, 10.62], [3.14, 4.65, 11.53], [1.57, 1.55, 12.42], [0.0, 0.0, 13.32], [0.0, 3.1, 13.32], [1.57, 4.65, 14.23], [0.0, 1.55, 15.14], [1.57, 0.01, 16.03], [1.57, 3.09, 16.03], [0.0, 4.65, 16.9], [1.57, 1.55, 17.9], [0.0, 6.15, 18.64], [0.0, 3.14, 18.65], [1.57, 4.65, 19.69], [1.57, 4.65, 33.46], [0.0, 0.01, 32.68], [0.0, 4.65, 30.77], [1.57, 0.0, 29.8], [1.57, 4.65, 27.93], [0.0, 6.2, 26.96], [-0.0, 4.65, 25.08], [1.57, 6.19, 24.09], [1.57, 4.65, 22.2], [3.14, 0.07, 21.1], [1.57, 1.56, 33.46], [0.0, 3.1, 32.68], [0.0, 1.56, 30.77], [1.57, 3.1, 29.8], [1.57, 1.55, 27.93], [0.0, 3.1, 26.96], [-0.0, 1.55, 25.08], [1.57, 3.1, 24.09], [1.57, 1.55, 22.27], [3.14, 3.04, 21.1]], "largest_force_eV_per_A": 0.014}, "run_times": ["structure search with the learned potential PET-MAD and D3 (40 atoms): 76 s on 16 vCPUs (AMD EPYC).", "r²SCAN+rVV10 relaxation of a slab in our DFT code, 3 runs (20 to 40 atoms): 48 to 64 s each on 16 vCPUs (AMD EPYC).", "r²SCAN+rVV10 single point of a slab in our DFT code, 3 runs (20 to 40 atoms): 11 to 51 s each on 16 vCPUs (AMD EPYC)."]}